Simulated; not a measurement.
{"formula": "PdIn2", "space_group": "Fm-3m", "property": "optical response and colour of a metal", "method": {"name": "r²SCAN", "program": "dft", "known_error": "In our tests on 21 metals, its reflectance near 633 nm missed the measured one by 4 percentage points in the median, but by 19 to 28 in copper, TiN and AuAl₂, and in an earlier test by 38 in VN."}, "notes": ["The spectrum is that of independent particles, without local fields or spin–orbit coupling. The free electrons' damping isn't calculated, but taken as 0.1 eV. The transitions between bands are smeared by 0.1 eV, and their lifetimes, which would smooth peaks and dips, are left out.", "A reflectance is a flat surface's at normal incidence, and the colour is that of its mirror reflection in daylight. They and ε are means over polarisations. The film is free-standing and has that mean ε, and the sunlight is AM1.5G. The sphere is far smaller than the wavelength, and a value for a range is a mean over photon energy. The dip is the lowest clear local minimum from 390 to 750 nm, and its place is only rough.", "The lowest plasmon is taken as the first energy at which ε₁ rises through zero with an ε₂ under 2, or under 5 if that zero is sharp. The strongest peak of energy loss can lie far higher. Over 8 eV ε₁ often grazes zero, so the plasmon can be many eV wide, and another zero could have counted. Its energy hasn't been tested against measurement."], "caution": "The crystal's structure or ground state is in some doubt; see the notes after the results.", "values": {"unscreened_plasma_energy_of_free_electrons_eV": 8.2, "lowest_plasmon_eV": 11.9, "interband_onset_eV": null, "reflectance_percent": {"450 nm": 69, "550 nm": 53, "633 nm": 71, "650 nm": 74}, "permittivity_at_633_nm": {"ε1": -10, "ε2": 8.2}, "dip_in_reflectance": {"wavelength_nm": 530, "reflectance_percent": 52}, "interband_ε2": {"0.5 eV": 32, "0.75 eV": 25, "1 eV": 21, "1.25 eV": 10, "1.5 eV": 7.5, "2 eV": 7.5, "3 eV": 7.6, "5 eV": 4.1}, "plasmonic_quality_−ε1/ε2_at_633_nm": 1.3, "colour_CIELAB": {"L*": 81, "a*": 14, "b*": -7, "C*": 16}, "sunlight_absorbed_by_an_opaque_piece_percent": 22, "daylight_through_a_10_nm_film_percent": 36, "absorption_of_a_small_sphere_in_water_um2_per_um3": {"400 to 700 nm": 19, "700 to 1350 nm": 2.2}, "mean_interband_ε2_from_800_to_2500_nm": 18}, "structure": {"cell": {"a": 6.394}, "sites": [["Pd", "4a", 0, 0, 0], ["In", "8c", 0.25, 0.25, 0.25]], "relaxed_in": "r²SCAN", "starting_structure": "a calculated one, made by putting other elements into a structure from the Materials Project or the Crystallography Open Database and relaxing it with the learned potential PET-OMat"}, "ground_state": {"method": "r²SCAN", "program": "dft", "energy_above_hull_meV_per_atom": 9, "magnetic_order": "none"}, "notes_on_the_results": {"notes": ["With the transitions between bands, the lowest plasmon lies at 11.90 eV, where the mean ε₁ rises through zero and ε₂, with the free electrons' part, is 1.1.", "Up to 8 eV, the mean ε₂ of the transitions between bands has local peaks of 17 at 2.6 eV and 4.9 at 5.4 eV. It is already over 1 at 0.3 eV, the lowest energy that is looked at, so no onset is given. A clear window, in which it stays under 1 just above the plasmon, is looked for only where the plasmon lies under 5 eV.", "Between 0.5 and 5 eV, a small sphere of it in water absorbs with its most prominent peak at 4.28 eV, where its cross-section for each volume is 122 μm² per μm³ and ε is −2.9 + 3.7i. The sphere's plasmon needs ε₁ near −3.5 and a small ε₂.", "The remaining notes are on the crystal's structure and ground state.", "Learned potentials relaxed some other structures of this formula and put them higher, and DFT didn't calculate them, so one may still be lower."]}, "run_times": {"this_property": ["r²SCAN single point with independent-particle optics (3 atoms, 1,024 k-points, 25 empty bands): 82 s on 4 vCPUs (Intel Xeon)."]}}